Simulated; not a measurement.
{"kind": "the pinning of a ferroelectric domain wall by a point defect", "material": "Hf₀.₅Zr₀.₅O₂ (ordered, in planes that alternate along c)", "phase": "the polar orthorhombic phase (Pca2₁), with its long axis a, its polar and spacer layers of oxygen stacked along b, and its polar axis c. Its non-polar parent is taken as the cubic fluorite", "condition": "a bulk crystal strained across its polar axis, by −1% in both directions, with c relaxed, as in a film", "wall": "180° wall on (010), with the tetragonal pattern kept and the polar layers in register", "domains": "B is A under the operation (−a,b,−c) about a cation's site of the cubic fluorite. The tetragonal pattern is the oxygen columns' alternating shift along a.", "route": "As the wall moves, each oxygen stays within its own tetrahedron of cations.", "defect": "Al in place of Hf, with a charge of −1", "site": "at (0, 0, 0) of the non-polar parent's cell", "method": "Plane-wave PAW DFT at 0 K, with no applied field and no zero-point energy, in our DFT code, whose builds are named with the runs below. The main method is r²SCAN+rVV10, on whose forces the structures were relaxed. The periodic cell has 216 sites and two walls, and is 45 Å long. Its vectors are held at the clean cell's, midway through a step. The defect repeats every 7.3 Å along the wall, one to 53 Å², and every energy is for that area. A uniform background balances its charge, with no correction. Its images make a charged sheet, whose field can attract a wall that is more polarisable than a domain. One wall was put at 4 places, 5.0 Å apart. At each, the defect began on its own site, wherever the switching had carried that, and its diffusion wasn't searched. Deep in a domain the defect lies 13.8 Å or more from either wall. Each time DFT relaxed it, the learned potential PET-MAD then relaxed 11 shaken copies, and DFT tried the lowest other forms that it found, and those from the wall's other places, if any. PET-MAD also relaxed up to 8 starts each time with one nearby oxygen moved by about 1 Å. DFT tried up to three low forms from those, and any like forms from the other places, short of a hop, which lowered none of the structures. A wall's stated distance leaves out any slide or lean of under a fifth of a step. At its lowest place, the host's moves and any empty site count from a clean cell whose wall lies only about there, which can shift them by 0.1 Å or more. A climbing elastic band joins each place to the next. It began on the clean wall's path, and on another too where PET-MAD found a lower one from other orders of the moving rows. The values in r²SCAN, PBEsol, LDA and HSE06 are single points on the main method's structures, stretched to each one's own lattice, which tend to agree better than separate relaxations would. At this wall the LDA can favour the form halfway through a step, where it usually has no point. So its barriers, which count from a band's ends, can lie far under its highest climbs, as they did by 21 to 69% in three alloys that are rich in Zr. Our DFT code's energies are on a shifted 2×2×1 k-mesh, at a cutoff of 540 eV (510 in HSE06). Its search for lower electronic states was on for each of those points, which were closed shells, without spin.", "numerical_checks": "For 55 cases in AlN, GaN and ZnO, a cell of 1.5 or 2 times the area, with longer columns, changed 54 bindings by 0.012 eV on average (7% of their mean size, and 0.15 eV at most, though some under 0.04 eV rose by half or more), and one by 0.22 eV, or 46% (GaN's N vacancy with a charge of +3, which took another form in the wider cell). But the barrier through the defect, less the clean wall's, fell in 46 of the 47 that have one, on average by about 100% of its mean size, and in nine enough to change its sign. For three defects in PbTiO₃, at 2.25 times the area, those two changes were 27% and 87%. For six at HfO₂'s Pbca wall, at twice the area, they were 7% and 104%, and for a charged vacancy the second changed sign. At another of HfO₂'s (010) walls three bindings fell by 8 to 38%, most for a charged vacancy that had held the wall partway through a step. So barriers, and such bindings, hold only for the cell that is named. Other walls of fluorites, and the niobates, hadn't been compared so. In 16 cases VASP's bindings on the same structures differed by 4% on average. Three times as many shaken copies changed none of 15 defects in AlN, HfO₂ and PbTiO₃ by over 1 meV, but shakes can miss a lower form altogether. Only fluorites can have had such starts, and the method says if they did. ", "series": ["The 180° wall on (010), with the tetragonal pattern kept and the polar layers in register, moving so that each oxygen stays within its own tetrahedron of cations, in Hf₀.₅Zr₀.₅O₂ (ordered, in planes that alternate along c), a bulk crystal strained across its polar axis, by −1% in both directions, with c relaxed, as in a film, with a defect at (0, 0, 0) of the non-polar parent's cell, in a supercell of 216 sites, changing the defect", "The 180° wall on (010), with the tetragonal pattern kept and the polar layers in register, moving so that each oxygen stays within its own tetrahedron of cations, in Hf₀.₅Zr₀.₅O₂ (ordered, in planes that alternate along c), with Al in place of Hf, with a charge of −1, at (0, 0, 0) of the non-polar parent's cell, changing the biaxial strain"], "lab_check": "No measured wall energy, barrier or binding energy was found for HfO₂ or ZrO₂, so these values are unchecked. Of the first twelve 180° walls calculated in Hf₀.₅Zr₀.₅O₂, the main method's lowest is the one that is locally Pbca, which is the one that has been imaged (PMC8814215). That is a weak test, since earlier calculations agree. A preprint's line scans find more La at two of HfO₂'s walls than in the domains (arXiv:2603.15041), and our mark, set beforehand, was that La paired with a vacancy binds by over 0.05 eV at more than half of the walls. It does so at four of the six that were calculated, one of them by only 0.07 eV, and the other two give no binding, since the vacancy hops. That too is weak, as it tests only a sign, and our rule for telling a hop was settled after those runs.", "doubts": ["Some of these results are doubtful; see the notes after them."], "frame": "The wall lies in the xy plane, with the domain A above it and B below, and a step moves it upwards, so that B grows. From the non-polar parent, A's cations are shifted against its anions towards +x, and B's towards −x, and at a 90° wall both towards +z as well. A row is a line of atoms along x.", "meanings": "The binding energy is how far the lowest of the wall's places lies below the defect deep in the domain that it prefers. It's about zero or negative for a defect that repels the wall. The highest climb is the largest rise from any place to a later one as the wall passes, where steps beyond those calculated are taken to have the clean barrier.", "binding_energy_eV": {"r²SCAN+rVV10": 0.364, "r²SCAN": 0.352, "PBEsol": 0.354, "LDA": 0.447, "HSE06": 0.356}, "energy_deep_in_B_less_that_deep_in_A_eV": {"r²SCAN+rVV10": 0.0, "r²SCAN": 0.0, "PBEsol": 0.0, "LDA": 0.001, "HSE06": 0.0}, "clean_wall's_barrier_eV": {"r²SCAN+rVV10": 0.097, "r²SCAN": 0.116, "PBEsol": 0.08, "LDA": 0.025, "HSE06": 0.094}, "highest_climb_to_pass_the_defect_upwards_and_downwards_eV": {"r²SCAN+rVV10": [0.461, 0.461], "r²SCAN": [0.469, 0.469], "PBEsol": [0.433, 0.434], "LDA": [0.473, 0.472], "HSE06": [0.45, 0.451]}, "agreement": "The methods agree on the sign of the defect's binding energy to the wall, and span 21% of the largest value. The methods agree on the sign of the highest climb to pass the defect, in the harder direction, less the clean wall's barrier, and span 21% of the largest value.", "as_the_wall_passes": {"states": ["defect deep in A", "wall 8.8 Å below the defect", "top of band 1", "wall 1.4 Å below the defect", "top of band 2", "wall 1.3 Å above the defect", "top of band 3", "wall 3.5 Å above the defect", "defect deep in B"], "energies_eV": {"r²SCAN+rVV10": [0.0, -0.014, 0.014, -0.364, -0.101, -0.166, -0.11, -0.185, 0.0], "r²SCAN": [0.0, -0.013, 0.025, -0.353, -0.114, -0.181, -0.125, -0.171, 0.0], "PBEsol": [0.0, -0.016, -0.024, -0.354, -0.102, -0.155, -0.098, -0.182, 0.0], "LDA": [0.0, -0.021, -0.072, -0.447, -0.127, -0.147, -0.11, -0.249, 0.001], "HSE06": [0.0, -0.014, 0.0, -0.357, -0.105, -0.172, -0.127, -0.185, 0.0]}}, "in_r²SCAN+rVV10": {"clean_wall_energy_mJ_per_m2": 410, "single_domain": {"lattice_Å": {"a": 5.198, "b": 4.989, "c": 5.096}, "tensile_stress_GPa": {"a": -5.0, "b": -4.9, "c": 0.0}, "change_of_polarisation_as_the_wall_passes_by_Berry_phases_µC_per_cm2": 114.2}, "deep_in_A": {"Al in place of Hf": {"distances_to_the_nearest_counter_ions_Å": [1.84, 1.85, 1.93, 1.95, 2.01, 2.65, 2.68, 3.18], "Bader_charge": 2.59}, "furthest_move_of_a_host_atom": "O, by 0.23 Å"}, "deep_in_B": {"Al in place of Hf": {"distances_to_the_nearest_counter_ions_Å": [1.84, 1.85, 1.93, 1.95, 2.01, 2.66, 2.68, 3.18], "Bader_charge": 2.59}, "furthest_move_of_a_host_atom": "O, by 0.23 Å"}, "at_the_lowest_of_the_wall's_places": {"Al in place of Hf": {"distances_to_the_nearest_counter_ions_Å": [1.83, 1.84, 1.84, 1.86, 2.49, 2.58, 2.59, 2.7], "Bader_charge": 2.59}, "furthest_move_of_a_host_atom": "O, by 0.26 Å"}}, "from_the_last_filled_level_to_the_first_empty_one_on_the_k-mesh_deep_in_A_deep_in_B_and_at_the_lowest_place_eV": {"about": "The charged sheet bends the bands across this cell, which can narrow these by 1 eV or more, and in a squat cell its images can widen them. So they're neither the crystal's gap nor a lone defect's level.", "r²SCAN+rVV10": [4.18, 4.18, 4.18], "HSE06": [5.26, 5.26, 5.25], "with_the_walls_and_no_defect": {"r²SCAN+rVV10": 4.53, "HSE06": 5.64}}, "structure_in_r²SCAN+rVV10": {"about": "The atoms within 3.9 Å of the defect at the lowest of the wall's places, in Å from it.", "atoms": ["Al 0.000 0.000 0.000", "O 1.016 -0.944 -1.190", "O -1.155 0.947 -1.079", "O -1.115 -1.047 1.031", "O 1.069 1.025 1.119", "O 1.414 -1.611 1.266", "O 1.400 1.604 -1.459", "O -1.458 1.506 1.515", "O -1.516 -1.690 -1.455", "Zr 2.436 -0.104 2.368", "Hf -0.036 -2.486 2.372", "Zr 2.435 -0.029 -2.442", "Zr -2.529 -0.137 2.377", "Zr -2.499 -0.003 -2.455", "Zr -2.499 2.493 0.051", "Zr 2.539 2.521 -0.051", "Hf -0.031 -2.604 -2.475", "O 0.713 -0.752 3.442", "Hf -0.022 2.627 -2.479", "Hf -0.044 2.723 2.403", "Zr -2.557 -2.678 -0.051", "Zr 2.597 -2.706 0.051"]}, "notes_on_the_results": {"doubts": ["At 2 of its places the flat wall was no minimum, and all or part of it moved with no barrier.", "At its lowest place the wall is partway through a step. Holding it there costs more for a larger area, so the binding depends on the defects' spacing."]}, "run_times": ["r²SCAN+rVV10 relaxation of the unit cell in our DFT code, with starts or steps proposed by the learned potential PET-MAD, and its Berry phases, 2 runs (12 atoms): 55 to 88 s each on 8 vCPUs (AMD EPYC).", "r²SCAN+rVV10 relaxations and elastic bands of a clean wall in our DFT code, with starts or steps proposed by the learned potential PET-MAD and a rough term for long-range fields (108 atoms): 1,889 s on 16 vCPUs (AMD EPYC).", "r²SCAN+rVV10 single points in our DFT code, with a search for lower electronic states, 3 runs (108 to 216 atoms): 861 to 3,623 s each on 16 vCPUs (AMD EPYC 9755, Intel Xeon).", "r²SCAN+rVV10 relaxations and elastic bands of the clean wall in the defect's cell, in our DFT code, with starts or steps proposed by the learned potential PET-MAD (216 atoms): 2,765 s on 32 vCPUs (Intel Xeon).", "r²SCAN+rVV10 relaxations of the defect with the wall at one place, in our DFT code, with starts or steps proposed by the learned potential PET-MAD, 6 runs (216 atoms): 363 to 1,397 s each on 16 vCPUs (AMD EPYC, Intel Xeon).", "r²SCAN+rVV10 relaxations in our DFT code, where the defect's forms at the wall's places differed, from each other's (216 atoms): 6,358 s on 16 vCPUs (Intel Xeon).", "a search by the learned potential PET-MAD for forms of the defect with one anion moved far, and r²SCAN+rVV10 relaxations in our DFT code of any low ones, 6 runs: 109 to 367 s each on 16 vCPUs (AMD EPYC, Intel Xeon).", "r²SCAN+rVV10 elastic bands of one step of the wall, in our DFT code, with starts or steps proposed by the learned potential PET-MAD, 3 runs (216 atoms): 1,553 to 6,010 s each on 16 vCPUs (AMD EPYC, Intel Xeon).", "r²SCAN relaxation of the unit cell in our DFT code, with starts or steps proposed by the learned potential PET-MAD, and its Berry phases, 2 runs (12 atoms): 61 to 98 s each on 8 vCPUs (AMD EPYC).", "r²SCAN single points in our DFT code, with a search for lower electronic states, 2 runs (216 atoms): 1,818 to 2,947 s each on 16 vCPUs (AMD EPYC, Intel Xeon 6975P-C).", "PBEsol relaxation of the unit cell in our DFT code, with starts or steps proposed by the learned potential PET-MAD, and its Berry phases, 2 runs (12 atoms): 62 to 103 s each on 8 vCPUs (AMD EPYC).", "PBEsol single points in our DFT code, with a search for lower electronic states, 2 runs (216 atoms): 443 to 893 s each on 16 vCPUs (Intel Xeon, Intel Xeon 6975P-C).", "LDA relaxation of the unit cell in our DFT code, with starts or steps proposed by the learned potential PET-MAD, and its Berry phases, 2 runs (12 atoms): 55 to 106 s each on 8 vCPUs (AMD EPYC).", "LDA single points in our DFT code, with a search for lower electronic states, 2 runs (216 atoms): 330 to 821 s each on 16 vCPUs (AMD EPYC, AMD EPYC 9755).", "HSE06 relaxation of the unit cell in our DFT code, with starts or steps proposed by the learned potential PET-MAD, 2 runs (12 atoms): 60 to 95 s each on 8 vCPUs (AMD EPYC).", "HSE06 single points in our DFT code, with a search for lower electronic states (216 atoms): 13,578 s on 32 vCPUs (Intel Xeon).", "HSE06 single points in our DFT code, with a search for lower electronic states (216 atoms): 258 s on one H100."]}